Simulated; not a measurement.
{"formula": "Pr2ZrS5", "space_group": "Pnma", "property": "lattice thermal conductivity", "of": {"temperature_K": 300}, "method": {"name": "the phonons' Boltzmann equation with three-phonon, four-phonon and isotope scattering, and wave-like tunnelling between branches, on forces from r²SCAN", "program": "Our DFT code, phono3py 4.13 and FourPhonon 1.3, with our own scripts for the force constants", "known_error": "In our test of r²SCAN near 300 K on 44 crystals that are bonded in three dimensions, it lay typically 13% above single crystals' measured values and 50% above polycrystals', and one in ten was off by a factor of 2."}, "notes": ["The crystal is taken as perfectly ordered, and any mixing of its elements on one kind of site, as in a solid solution, would usually lower the conductivity, and greatly if their masses differ widely.", "The conductivity is a mean over directions, for the perfect lattice as it is at 0 K, whether or not that survives to this temperature.", "The force constants were fitted to the forces in 46 randomly displaced supercells, with Born charges found by perturbation theory in our DFT code with r²SCAN.", "The strongest bonds set the cubic forces' share, which says little of a loosely held atom.", "The carriers' medians are weighted by the heat that each mode carries, and that of the free path needn't be the product of the other two. These medians follow whichever modes still carry the heat, so more scattering can raise them.", "Branches are counted from the lowest at each wavevector.", "The phonons' mesh has 175 wavevectors, and a listed mode's share of the heat is that of all its equivalent wavevectors together. The modes nearest Γ also stand for the longer waves that the mesh misses, so their shares, and those of the lowest frequencies, depend on the mesh.", "Tunnelling between branches is in the conductivity, and is left out of the shares of the heat and of the medians.", "The 4f levels of Pr, which scatter phonons and hold heat in a real crystal, are left out.", "An element's sites are numbered in the order in which the structure lists them.", "Wavevectors q are in the reciprocal axes of the conventional cell.", "Our tests of these vibrations against measurement had no crystal with a partly filled 4f shell in the core.", "The remaining notes are on the crystal's structure and ground state.", "Pr is calculated as trivalent, with its 4f electrons held in the core, so their moment and levels are left out. Its PAW file is pslibrary's, regenerated with an added f projector that was set by agreement with VASP.", "The gap in r²SCAN is typically 20 to 30% too narrow, by our tests."], "structure": {"cell": {"a": 11.704, "b": 8.072, "c": 7.43}, "sites": [["Pr", "8d", 0.1754, 0.0007, 0.0382], ["Zr", "4c", 0.4919, 0.25, 0.0742], ["S", "4c", 0.2058, 0.25, 0.3248], ["S", "4c", 0.3153, 0.25, 0.8457], ["S", "4c", 0.4955, 0.25, 0.4424], ["S", "8d", 0.0836, 0.0348, 0.6661]], "relaxed_in": "r²SCAN", "starting_structure": "a calculated one from the Materials Project"}, "values": {"conductivity_W_per_m_K": 2.7, "conductivity_by_axis_W_per_m_K": {"a": 2.1, "b": 3.3, "c": 2.8}, "isotopically_pure_conductivity_W_per_m_K": 2.8, "conductivity_in_100_nm_grains_W_per_m_K": 1.9, "conductivity_by_axis_within_one_100_nm_grain_W_per_m_K": {"a": 1.5, "b": 2.4, "c": 1.9}, "frequency_below_which_heat_is_carried_in_100_nm_grains_cm-1": {"50%": 56, "90%": 148}, "percent_of_heat_by_the_lowest_three_branches_in_100_nm_grains": 56, "lattice_thermal_diffusivity_mm2_per_s": 1.6, "isochoric_heat_capacity_MJ_per_m3_K": 1.73, "heat_carriers": {"median_free_path_nm": 37, "median_speed_km_per_s": 2.6, "median_lifetime_ps": 12, "percent_of_heat_capacity_that_carries_half_the_heat": 0.63}, "frequency_below_which_heat_is_carried_cm-1": {"50%": 46, "90%": 126}, "percent_of_heat_by_frequency_cm-1": {"0 to 20": 7, "20 to 40": 35, "40 to 60": 26, "60 to 80": 10, "80 to 100": 7, "100 to 120": 5, "120 to 140": 4, "140 to 160": 2, "160 to 180": 1, "over 180": 5}, "percent_of_heat_by_branch": {"1": 27, "2": 21, "3": 20, "4": 2, "5": 3, "6": 1, "7 to 96": 25}, "modes_that_carry_the_most_heat": [{"branch": 3, "at": "q = (0, 1/5, 0)", "equivalent_wavevectors": 2, "frequency_cm-1": 46, "speed_km_per_s": 5.1, "lifetime_ps": 26, "percent_of_heat": 4.3}, {"branch": 3, "at": "q = (0, 0, 1/7)", "equivalent_wavevectors": 2, "frequency_cm-1": 33, "speed_km_per_s": 4.9, "lifetime_ps": 26, "percent_of_heat": 3.0}, {"branch": 3, "at": "q = (1/5, 0, 0)", "equivalent_wavevectors": 2, "frequency_cm-1": 25, "speed_km_per_s": 4.0, "lifetime_ps": 45, "percent_of_heat": 2.8}, {"branch": 1, "at": "q = (1/5, 0, 0)", "equivalent_wavevectors": 2, "frequency_cm-1": 15, "speed_km_per_s": 2.6, "lifetime_ps": 100, "percent_of_heat": 2.6}, {"branch": 1, "at": "q = (1/5, 1/5, 1/7)", "equivalent_wavevectors": 8, "frequency_cm-1": 30, "speed_km_per_s": 2.4, "lifetime_ps": 27, "percent_of_heat": 2.6}, {"branch": 3, "at": "q = (1/5, 0, 1/7)", "equivalent_wavevectors": 4, "frequency_cm-1": 39, "speed_km_per_s": 3.9, "lifetime_ps": 21, "percent_of_heat": 2.5}, {"branch": 1, "at": "q = (0, 0, 1/7)", "equivalent_wavevectors": 2, "frequency_cm-1": 17, "speed_km_per_s": 2.5, "lifetime_ps": 84, "percent_of_heat": 2.5}, {"branch": 1, "at": "q = (1/5, 0, 1/7)", "equivalent_wavevectors": 4, "frequency_cm-1": 24, "speed_km_per_s": 2.8, "lifetime_ps": 36, "percent_of_heat": 2.2}], "heat_capacity_weighted_anharmonic_linewidth_percent_of_frequency": 1.7, "cubic_forces_at_classical_thermal_displacements_percent_of_harmonic": 16, "four_phonon_percent_of_heat_carrying_phonons_scattering": 3, "tunnelling_percent_of_conductivity": 10}, "ground_state": {"method": "r²SCAN", "program": "our DFT code", "energy_above_hull_meV_per_atom": 0, "magnetic_order_without_4f_moments": "none"}, "notes_on_the_results": {"notes": ["The conductivity would be 3% higher without four-phonon scattering, and unchanged in the relaxation-time approximation.", "Our own correction for the longest sound waves, which phono3py's mesh samples poorly, gives 15% of the conductivity.", "The grains' walls are taken to scatter every phonon. The conductivity in grains includes 0.28 W/(m K) of tunnelling, which was calculated again with the walls' scattering added to the modes' widths. The values by axis within one grain include tunnelling.", "Tunnelling isn't calculated again for the mean values without four-phonon scattering and with one isotope of each element, but is held at 0.27 W/(m K).", "By the fitted force constants, the lowest optical mode at Γ is 56 cm⁻¹, moving the atoms mostly along c, with 83% of its kinetic energy on Pr and 16% on S; and the lowest mode of the waves that double the cell, at q = (1/2, 0, 0), is 34 cm⁻¹, moving the atoms mostly along c, with 63% of its kinetic energy on Pr, 25% on S (11% on S4) and 12% on Zr. Under 40 cm⁻¹ the fit can be off by tens of cm⁻¹, and can hide a weak instability. A mode can be low because its atoms are heavy, so these shares needn't show which atom is held most loosely.", "A separate calculation of its harmonic spectrum, by frozen waves, found no imaginary mode at its own wavevectors."]}, "run_times": {"this_property": ["Drawing of randomly displaced supercells: 2 s on 4 vCPUs (AMD EPYC).", "Our DFT code, r²SCAN single point, 50 runs: from 17 s (96 atoms, 4 k-points) to 3.0 min (160 atoms, 2×2×2 k-mesh) on 16 vCPUs, summing to 36 min.", "Our DFT code, r²SCAN DFPT permittivity and Born charges with their ground state (32 atoms, 36 k-points, 144-point k-mesh for the field's response in a reduced basis): 5.7 min on 16 vCPUs (AMD EPYC).", "phono3py and FourPhonon, phonon Boltzmann transport with three-phonon scattering and randomly sampled four-phonon processes, after a fit of force constants to given forces (32 atoms, 175 three-phonon q-points): 5.8 min on 16 vCPUs (AMD EPYC).", "Together these used 13 vCPU-hours."]}}